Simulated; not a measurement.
{"formula": "Ba3SnP3", "space_group": "P2_1/c", "property": "point defect", "of": {"defect": "Se on P's site", "site": ["P", "4e", 0.2574, 0.6972, 0.8749]}, "method": {"name": "HSE06 supercell at one k-point, with the atoms held where r²SCAN+rVV10 left them after a search in PBEsol, and corrected for its size", "program": "VASP 6.6.1, with our DFT code for the band gap and the permittivities, and pydefect 0.10.1 for the correction"}, "notes": ["VASP then ran HSE06 on four of the defect's structures and on the perfect cell, with the atoms held. Those are the states that were stable in r²SCAN or might become so, and the hybrid hasn't tested any other charge. The valence-band top is the perfect cell's highest level, moved by r²SCAN's step from its k-point to the true top, and the gap of 1.4 eV is HSE06's by our DFT code. These values leave out spin–orbit coupling, which hardly changes the ground state's gap.", "Only the nearest neighbours are listed, so longer bonds may be left out."], "caution": "The crystal's structure or ground state is in some doubt; see the notes after the results.", "values": {"host_band_gap_eV": 1.38, "stable_charges": [1, -1], "transition_levels": [{"charges": "+1/-1", "above_valence_band_eV": 1.0, "below_conduction_band_eV": 0.38}]}, "structure": {"cell": {"a": 8.819, "b": 12.697, "c": 8.625, "beta": 114.23}, "sites": [["Ba", "4e", 0.0001, 0.1648, 0.0088], ["Ba", "4e", 0.2321, 0.5696, 0.2016], ["Ba", "4e", 0.4396, 0.2053, 0.821], ["Sn", "4e", 0.3354, 0.5062, 0.8616], ["P", "4e", 0.1664, 0.1322, 0.433], ["P", "4e", 0.2574, 0.6972, 0.8749], ["P", "4e", 0.3407, 0.0314, 0.0806]], "relaxed_in": "r²SCAN+rVV10", "starting_structure": "a calculated one from the Materials Project"}, "ground_state": {"method": "r²SCAN+rVV10", "program": "our DFT code", "energy_above_hull_meV_per_atom": 0, "magnetic_order": "none"}, "notes_on_the_results": {"notes": ["Charges from +1 to −1 were calculated, in a supercell of 56 atoms whose images lie 9.5 Å apart. There, at one mean-value k-point, away from Γ, VASP relaxed twelve defect structures with PBEsol, and then, with r²SCAN+rVV10, the best at each charge that the defect held. A relaxation stops, often at its first step in the second functional, once it is predicted to gain under 4 meV more in the first or 8 meV in the second, and that gain is counted. One that runs out of steps may have up to 50 meV left. The size correction (after Kumagai and Oba) uses a static permittivity of 21 to 28 by axis. Of three sites it is on the one that is lowest at a charge of +1, by 0.02 and 0.17 eV in PBEsol. Its other charges were started only there, and on another site its levels may differ.", "As the Fermi level rises through the gap, the defect's charge goes from +1 to −1. (+1/−1) lies 1.00 eV above the valence-band top and 0.38 eV below the conduction-band bottom. It takes more than one electron at once (negative U), and there the charge 0 lies 0.15 eV higher.", "Counting from the valence-band top, the study from r²SCAN+rVV10's energies, in the same gap, has (+1/−1) at 0.96 eV.", "At a charge of +1, it has 1 Sn at 2.74 Å and 2 Ba at 3.18 to 3.22 Å, where P had 1 Sn at 2.54 Å and 2 Ba at 3.13 to 3.18 Å. At a charge of −1, it has 6 Ba at 3.03 to 3.52 Å and 1 Sn at 3.15 Å, where P had 1 Sn at 2.54 Å and 5 Ba at 3.13 to 3.34 Å, and lies 0.6 Å off the site.", "The remaining notes are on the crystal's structure and ground state.", "At its size, the gap in r²SCAN+rVV10 is typically 20 to 40% too narrow, by our tests, and can be under half the real one."], "on_the_method": {"known_error": "Twenty donors' levels were 0.13 eV from measured ones on average, but the eight deeper than 0.1 eV were 0.3 off and the worst 1.2."}}, "run_times": {"this_property": ["Our DFT code, r²SCAN single point (28 atoms, 12 k-points): 24 s on 4 vCPUs (AMD EPYC).", "Our DFT code, r²SCAN single point (28 atoms, 48 k-points): 22 s on 16 vCPUs (AMD EPYC).", "Our DFT code, r²SCAN single point with band energies, 3 runs (28 atoms, 12 k-points): from 11 s (bands at 10 k-points) to 31 s (bands at 49 k-points) on 16 vCPUs (AMD EPYC), summing to 57 s.", "Our DFT code, HSE06 single point with band energies (28 atoms, 10 k-points, bands at 6 k-points): 6.3 min on 32 vCPUs (AMD EPYC).", "Our DFT code, r²SCAN single point with band energies (28 atoms, 24 k-points, bands at 4 k-points): 14 s on 16 vCPUs (AMD EPYC).", "Our DFT code, r²SCAN DFPT Γ-point phonons, permittivity and Born charges with their ground state (28 atoms, 32 k-points, further k-points of its own for the field's response): 6.4 min on 16 vCPUs (AMD EPYC).", "pydefect, finite-size charge corrections, 28 runs: 2 to 4 s each on 4 vCPUs (AMD EPYC), summing to 74 s.", "Its runs, timed or not, include those on the perfect crystal, and the semilocal search for the defect's structures."]}}